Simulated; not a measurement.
{"material": "Hf0.5Zr0.5O2 with La on 12.5% of the cation sites and compensating vacancies on 3.12% of the O sites, as a (001) film at -2% biaxial strain", "wanted": "its permittivity, stiffness and piezoelectric constants", "series": ["Hf0.5Zr0.5O2 with 2n La on cation sites and n anion vacancies, in a cell of 32 formula units, as a (001) film at -2% strain: the number n changes", "Hf0.5Zr0.5O2 with 4 X on cation sites and 2 anion vacancies, in a cell of 32 formula units, as a (001) film at -2% strain: the element X changes", "Hf0.5Zr0.5O2 with 4 La on cation sites and 2 anion vacancies, in a cell of 32 formula units, as a (001) film: the strain changes", "Fluorite oxides with 4 La on cation sites and 2 anion vacancies, in a cell of 32 formula units, as a (001) film at -2% strain: the host changes"], "method": "Plane-wave PAW DFT in our DFT code, at 0 K, in a neutral periodic cell of 32 formula units, Hf14Zr14La4O62, with a smooth cutoff centred at 570 eV (510 in HSE06). Structures were searched with the learned potential PET-MAD, and relaxed on the forces of r²SCAN+rVV10. The cations are in one fixed quasi-random arrangement. Vacancies and guest anions are on the lowest sites that a search of each stress-free phase found. The search for the tetragonal phase leans against forms in which Hf and Zr lose their eighth bond, so such a form can lie lower. The film is a bulk cell with no surfaces, whose plane is held at this strain from the same composition's stress-free polar phase (positive is tensile). It can stretch and shear out of that plane. The other phases are clamped to that plane, each in the lowest of the orientations that fit it best. One that wasn't found may last in an orientation that fits less well. Values in r²SCAN, PBEsol and LDA are each relaxed again in that functional, on its own lattice. Gaps are between the last filled and the first empty level on four k-points that include Γ, after a search for lower electronic states, and HSE06's are on the r²SCAN+rVV10 structures. Optical permittivities and Born charges are by perturbation theory, on k-points that our DFT code refines. The ions' harmonic response, the stiffness and the Berry phases are by finite differences on the k-point (¼, ¼, ¼).", "definitions": "Permittivities are relative and at fixed strain, stiffnesses are at fixed field, and piezoelectric constants are the proper ones. All are those of one domain, with no part from moving walls, hopping defects or a change of phase. Axes 1, 2 and 3 are x, y and z, which lie along or near each cell's a, b and c. In the polar phase a is the long axis, and c points along the polarisation as counted from the fluorite structure. The tetragonal phase has a cell like the fluorite's, and its fourfold axis is that of its largest shift, which is usually a. d33f is along the normal of the film, with the plane across it clamped. A mean is a third of the trace. Stiffnesses are the slopes of the stress in the strained state, and C13 is that of σ3. The effective polar frequency is that at which one vibration with all the Born charges' strength would give the ions' part of the permittivity. The shifts are means along axis 3, for a field or a strain along it, and linearity is tested only there. Coordinations are Hoppe's effective ones.", "known_errors": ["Mean errors of r²SCAN+rVV10 against measurements at room temperature, with marks that were set beforehand: monoclinic and polar fluorites' static permittivity, 17% on 4 values (mark 25%); bulk yttria-stabilised zirconia's static permittivity, 21% on 4 values (mark 20%) and 44% on 1 change with doping, which misses; doped tetragonal and cubic films' static permittivity, 41% on 6 values (mark 25%), which misses; yttria-stabilised zirconia's optical permittivity, 9% on 1 value (mark 10%).", "For HfO2 and its alloys alone, the sizes were off by these amounts: static permittivity −31 to +145% (8 values).", "For ZrO2 and its alloys alone, the sizes were off by these amounts: static permittivity −11 to +27% (6 values); optical permittivity +9% (1 value).", "Laboratories differ by up to about half on these permittivities. Stiffnesses, piezoelectric constants, strained films and uncompensated vacancies weren't checked against measurements.", "Against denser k-meshes, in one or two doped cells, the semilocal permittivities, stiffnesses and e33 moved by 0.2% at most, and the shears' e by under 2%, but the one k-point splits tetragonal HfO2's two equal principal values by up to 6%.", "In 16 polar cells VASP, along our DFT code's patterns of shifts, differed on average by 2.9% in the ions' part of ε33, 3.7% in e33 and 0.6% in C33.", "In 3 doped hafnias, the standard deviation between two or three quasi-random arrangements was 0 to 2% in the monoclinic phase's mean static permittivity, 1 to 5% in the polar one's, 18 to 39% in the tetragonal one's and 7 to 43% in e33.", "In 5 doped zirconias, the standard deviation between two or three quasi-random arrangements was 0 to 1% in the monoclinic phase's mean static permittivity, 1 to 10% in the polar one's, 2 to 7% in the tetragonal one's and 3 to 32% in e33."], "doubts": ["Some of these results are doubtful; see the notes after them."], "phases": {"polar orthorhombic (Pca2₁)": {"not_found": "It distorted past our own limits for counting it as that phase, or changed its variant. It ended 0.45 Å rms from the pure polar phase, with 12 atoms over 0.7 Å from its sites, and 35% of the way to the antipolar phase."}, "tetragonal (P4₂/nmc)": {"orientation": "It has its fourfold axis along the film's normal.", "mean_static_permittivity": {"r²SCAN+rVV10": 30.7, "r²SCAN": 33.1, "PBEsol": 32.9, "LDA": 29.7}, "static_permittivity_normal_to_the_film": {"r²SCAN+rVV10": 29.0, "r²SCAN": 29.6, "PBEsol": 31.0, "LDA": 29.0}, "static_permittivity's_principal_values": {"r²SCAN+rVV10": [27.5, 31.1, 33.5], "r²SCAN": [27.8, 33.4, 38.2], "PBEsol": [28.7, 32.8, 37.3], "LDA": [27.3, 29.7, 32.2]}, "mean_optical_permittivity": {"r²SCAN+rVV10": 4.85, "r²SCAN": 4.82, "PBEsol": 5.28, "LDA": 5.29}, "gap_eV": {"r²SCAN+rVV10": 4.31, "r²SCAN": 4.36, "PBEsol": 3.84, "LDA": 3.81, "HSE06": 5.45}, "lattice_constants_A": {"r²SCAN+rVV10": [5.182, 5.009, 5.227], "r²SCAN": [5.202, 5.023, 5.244], "PBEsol": [5.173, 5.004, 5.212], "LDA": [5.123, 4.966, 5.164]}, "share_of_Hf_and_Zr_with_eight_bonds_of_those_that_vacancies_allow": {"r²SCAN+rVV10": 0.48, "r²SCAN": 0.43, "PBEsol": 0.48, "LDA": 0.52}, "what_explains_them_in_r²SCAN+rVV10": {"angles_deg": [89.2, 90.4, 90.0], "volume_per_cation_site_A3": 33.92, "density_g_per_cm3": 8.145, "by_element": {"La": {"coordination": 7.6, "bond_A": 2.431, "bader_charge_e": 2.14, "mean_born_charge_e": 4.24, "shift_against_O_pm_per_MV_per_cm": 0.92}, "Hf": {"coordination": 6.6, "bond_A": 2.126, "bader_charge_e": 2.72, "mean_born_charge_e": 5.23, "shift_against_O_pm_per_MV_per_cm": 0.86}, "Zr": {"coordination": 6.6, "bond_A": 2.138, "bader_charge_e": 2.68, "mean_born_charge_e": 5.39, "shift_against_O_pm_per_MV_per_cm": 1.11}, "O": {"coordination": 3.3, "bond_A": 2.149, "bader_charge_e": -1.36, "mean_born_charge_e": -2.67}}, "mean_stress_in_the_plane_GPa": -6.4, "anions'_mean_tetragonal_shift_along_a_b_c_A": [0.1, 0.09, 0.17], "vacancies'_and_guest_anions'_sites": [{"what": "anion vacancy", "bonded_sites": ["Zr", "Zr", "Zr", "Zr"], "nearest_dopant_A": 4.2, "nearest_vacancy_A": 6.3}, {"what": "anion vacancy", "bonded_sites": ["Hf", "Hf", "Zr", "Zr"], "nearest_dopant_A": 4.1, "nearest_vacancy_A": 6.3}], "effective_polar_frequency_per_cm": 253, "ions'_part_of_the_permittivity_33": {"linear": 24.1, "between fields of ±1 MV/cm": 24.3}}}, "monoclinic (P2₁/c)": {"orientation": "It has its long axis (when stress-free) along the film's normal and its twofold axis in the film's plane.", "mean_static_permittivity": {"r²SCAN+rVV10": 20.0, "r²SCAN": 20.0, "PBEsol": 20.2, "LDA": 20.1}, "static_permittivity_normal_to_the_film": {"r²SCAN+rVV10": 17.6, "r²SCAN": 17.6, "PBEsol": 17.9, "LDA": 17.9}, "static_permittivity's_principal_values": {"r²SCAN+rVV10": [17.5, 19.8, 22.5], "r²SCAN": [17.5, 20.1, 22.3], "PBEsol": [17.8, 20.3, 22.5], "LDA": [17.6, 19.8, 22.9]}, "mean_optical_permittivity": {"r²SCAN+rVV10": 4.68, "r²SCAN": 4.65, "PBEsol": 5.08, "LDA": 5.1}, "gap_eV": {"r²SCAN+rVV10": 4.18, "r²SCAN": 4.2, "PBEsol": 3.66, "LDA": 3.65, "HSE06": 5.28}, "lattice_constants_A": {"r²SCAN+rVV10": [5.182, 5.009, 5.435], "r²SCAN": [5.202, 5.023, 5.457], "PBEsol": [5.173, 5.004, 5.433], "LDA": [5.123, 4.966, 5.384]}, "what_explains_them_in_r²SCAN+rVV10": {"angles_deg": [97.0, 90.2, 90.0], "volume_per_cation_site_A3": 35.01, "density_g_per_cm3": 7.892, "by_element": {"La": {"coordination": 6.5, "bond_A": 2.379, "bader_charge_e": 2.14, "mean_born_charge_e": 4.31, "shift_against_O_pm_per_MV_per_cm": 0.78}, "Hf": {"coordination": 6.3, "bond_A": 2.103, "bader_charge_e": 2.7, "mean_born_charge_e": 5.15, "shift_against_O_pm_per_MV_per_cm": 0.53}, "Zr": {"coordination": 6.4, "bond_A": 2.12, "bader_charge_e": 2.67, "mean_born_charge_e": 5.21, "shift_against_O_pm_per_MV_per_cm": 0.5}, "O": {"coordination": 3.2, "bond_A": 2.124, "bader_charge_e": -1.35, "mean_born_charge_e": -2.62}}, "mean_stress_in_the_plane_GPa": -8.6, "vacancies'_and_guest_anions'_sites": [{"what": "anion vacancy", "bonded_sites": ["Hf", "La", "Zr"], "nearest_dopant_A": 2.1, "nearest_vacancy_A": 5.5}, {"what": "anion vacancy", "bonded_sites": ["Hf", "Hf", "Zr"], "nearest_dopant_A": 3.5, "nearest_vacancy_A": 5.5}], "effective_polar_frequency_per_cm": 323, "ions'_part_of_the_permittivity_33": {"linear": 13.0, "between fields of ±1 MV/cm": 13.1}}}}, "changes": {"from": "Hf0.5Zr0.5O2 with La on 12.5% of the cation sites and compensating vacancies on 3.12% of the O sites, as a (001) film at 0% biaxial strain", "the monoclinic phase's static permittivity normal to the film, with its long axis (when stress-free) along the film's normal and its twofold axis in the film's plane": {"r²SCAN+rVV10": 0.5, "r²SCAN": 0.0, "PBEsol": 0.2, "LDA": 1.1, "methods_agree_on_the_sign": "too close to tell"}}, "r²SCAN+rVV10_structure_of_the_tetragonal_phase": {"cell_A": [[10.363, 0.0, 0.0], [0.0, 10.019, 0.0], [-0.07, 0.144, 10.453]], "fractional_positions": {"La": "0.9869 0.9962 0.9968; 0.2575 0.5041 0.2512; 0.4926 0.4927 0.4879; 0.4881 0.7390 0.7572", "Hf": "0.0006 0.0001 0.4987; 0.9817 0.2398 0.7390; 0.0009 0.4946 0.5099; 0.9952 0.7519 0.2663; 0.2598 0.2186 0.4882; 0.2400 0.7492 0.5090; 0.5168 0.2501 0.2282; 0.4881 0.2566 0.7520; 0.5257 0.4942 0.9988; 0.5133 0.7447 0.2263; 0.7308 0.0047 0.7563; 0.7627 0.2621 0.0046; 0.7403 0.2429 0.4918; 0.7720 0.7384 0.9822", "Zr": "0.9952 0.2515 0.2626; 0.0074 0.4917 0.0113; 0.9965 0.7577 0.7347; 0.2380 0.9977 0.2411; 0.2395 0.0144 0.7558; 0.2458 0.2539 0.0139; 0.2473 0.4907 0.7378; 0.2469 0.7630 0.0042; 0.4982 0.0060 0.0018; 0.5111 0.9937 0.5079; 0.7459 0.9997 0.2477; 0.7619 0.5101 0.2539; 0.7455 0.4793 0.7363; 0.7419 0.7445 0.5037", "O": "0.1387 0.1203 0.1169; 0.1155 0.1225 0.3604; 0.1201 0.1382 0.6077; 0.1161 0.1408 0.8549; 0.1156 0.3636 0.1485; 0.1367 0.3685 0.4216; 0.0861 0.3941 0.6688; 0.1601 0.4066 0.9097; 0.1421 0.6190 0.0910; 0.1076 0.6249 0.3776; 0.1181 0.6337 0.6233; 0.1110 0.8621 0.1448; 0.1343 0.8761 0.3872; 0.1318 0.8897 0.6333; 0.1226 0.8629 0.8727; 0.3834 0.1220 0.1438; 0.3522 0.0539 0.3977; 0.3811 0.1088 0.6413; 0.3617 0.1679 0.8865; 0.3915 0.3704 0.0943; 0.3852 0.3208 0.3567; 0.3433 0.3475 0.6215; 0.4232 0.4394 0.8341; 0.4094 0.6341 0.0868; 0.3679 0.6953 0.3583; 0.3546 0.6102 0.6107; 0.2792 0.6541 0.8495; 0.3592 0.8719 0.1355; 0.3810 0.8624 0.5883; 0.3671 0.9083 0.8787; 0.6306 0.1413 0.0934; 0.6098 0.1171 0.3534; 0.6302 0.1233 0.6037; 0.5851 0.0990 0.8417; 0.6323 0.3901 0.1308; 0.6488 0.3629 0.3661; 0.6173 0.3638 0.6344; 0.6359 0.3476 0.8826; 0.6496 0.6411 0.1106; 0.6240 0.6218 0.3471; 0.6370 0.6177 0.6132; 0.6581 0.6021 0.8716; 0.5934 0.9093 0.1562; 0.6182 0.8646 0.3919; 0.6383 0.8756 0.6384; 0.6282 0.8663 0.9132; 0.8710 0.1335 0.1519; 0.8683 0.1304 0.3977; 0.8803 0.0933 0.6436; 0.8423 0.1374 0.8770; 0.8738 0.3801 0.1137; 0.8957 0.3896 0.3604; 0.8602 0.3533 0.6038; 0.8909 0.3840 0.8632; 0.8989 0.6215 0.1485; 0.8659 0.6297 0.3981; 0.8793 0.6032 0.6533; 0.9372 0.6473 0.9021; 0.8368 0.8681 0.1147; 0.8827 0.8894 0.3520; 0.8961 0.8462 0.5852; 0.8578 0.8693 0.8362"}}, "notes_on_the_results": {"doubts": ["In every method the tetragonal cell has distorted with the cell's own period, and only 43 to 52% of the Hf and Zr that could have eight bonds keep them. That can halve its permittivity."]}, "run_times": ["one phase's search with PET-MAD, and its r²SCAN+rVV10 relaxations in our DFT code, 3 runs (94 atoms): 1,320 to 1,995 s each on 4 vCPUs (AMD EPYC).", "one phase's search with PET-MAD, and its r²SCAN+rVV10 relaxations in our DFT code, 3 runs (94 atoms): 2,513 to 4,685 s each on 8 vCPUs (AMD EPYC, Intel Xeon).", "one phase's r²SCAN+rVV10 relaxations in our DFT code as a clamped film, with starts and steps from PET-MAD, 3 runs (94 atoms): 383 to 535 s each on 8 vCPUs (Intel Xeon).", "r²SCAN+rVV10 relaxations and responses to fields and strains, for 2 phases, in our DFT code (94 atoms): 3,187 s on 16 vCPUs (Intel Xeon).", "the phases relaxed again in r²SCAN, in our DFT code, with steps from PET-MAD (94 atoms): 538 s on 8 vCPUs (Intel Xeon).", "r²SCAN relaxations and responses to fields and strains, for 2 phases, in our DFT code (94 atoms): 939 s on 16 vCPUs (Intel Xeon).", "the phases relaxed again in PBEsol, in our DFT code, with steps from PET-MAD (94 atoms): 175 s on 8 vCPUs (AMD EPYC).", "PBEsol relaxations and responses to fields and strains, for 2 phases, in our DFT code (94 atoms): 658 s on 16 vCPUs (Intel Xeon).", "the phases relaxed again in LDA, in our DFT code, with steps from PET-MAD (94 atoms): 185 s on 8 vCPUs (AMD EPYC).", "LDA relaxations and responses to fields and strains, for 2 phases, in our DFT code (94 atoms): 1,082 s on 16 vCPUs (Intel Xeon).", "HSE06 single points in our DFT code, with a search for lower electronic states (94 atoms): 22 s on one H100."]}